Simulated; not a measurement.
{"formula": "BiP5", "space_group": "P2_1/m", "property": "Seebeck coefficient against doping and temperature", "of": {"carriers": "electrons"}, "method": {"name": "Boltzmann equation at a constant relaxation time, on r²SCAN's bands with spin–orbit coupling", "program": "The DFT code and BoltzTraP2 26.3.1", "known_error": "In our tests on six undoped semimetals at 300 K, it had the wrong sign in four, and missed the measured coefficients by 9 to 177 μV/K. In later tests with the DFT code on ScAs and WSi₂, whose bands overlap by over 1 eV, it had the right signs, and missed their small coefficients by up to 7 μV/K. Our only test on a doped crystal whose bands overlap by over 0.1 eV in r²SCAN was Cu₃SbSe₄, which is really a semiconductor, and there it missed measured coefficients by up to 340 μV/K. Our checks add no k-points between the lines that a note describes, so a value can occasionally be off by several times what they show, above all where many bands cross near an edge, as in a supercell."}, "notes": ["Each mass is that of one parabolic band with as many electrons and the same conductivity or Seebeck coefficient. Those are of the electrons alone, and count the undoped crystal's own among them.", "The values without an axis are for grains of all orientations side by side. In so low a symmetry the axes are the conductivity's principal ones, which are found anew at each doping and temperature.", "While one sign of carrier conducts, the coefficient depends on how the relaxation time changes with energy, and not on its length. The second set of values has scattering in proportion to the density of states, which in doped crystals missed measurements by more, nearly always falling short, and sometimes had the wrong sign. Among undoped semimetals it had the measured sign in CoSi, NbP, NbAs, TaAs and ScAs, but on r²SCAN's bands not in Fe₂VAl.", "Doping only moves the Fermi level in the static crystal's bands, which is crude at 10²¹ per cm³. Phonon drag and polarons are left out, and whether the crystal can be so doped or so heated isn't calculated."], "caution": "Some of these results are doubtful; see the notes after them.", "structure": {"cell": {"a": 5.068, "b": 9.592, "c": 5.591, "beta": 101.73}, "sites": [["Bi", "2e", 0.0215, 0.25, 0.4153], ["P", "2e", 0.3221, 0.25, 0.8982], ["P", "4f", 0.2961, 0.5193, 0.4002], ["P", "4f", 0.37, 0.585, 0.0455]], "relaxed_in": "r²SCAN", "starting_structure": "a calculated one from the Open Quantum Materials Database"}, "values": {"net_doping_per_cm3": [1e+18, 1e+19, 1e+20, 1e+21], "seebeck_coefficient_microvolt_per_K": {"300 K": [-11, -12, -23, -30], "600 K": [-9, -10, -26, -54], "900 K": [-3, -5, -19, -66]}, "seebeck_coefficient_with_scattering_by_density_of_states_microvolt_per_K": {"300 K": [9, 7, -8, 0], "600 K": [33, 32, 19, -9], "900 K": [47, 47, 39, -6]}, "seebeck_coefficient_by_axis_microvolt_per_K": {"best conducting": {"300 K": [-28, -30, -40, -30], "600 K": [-30, -32, -47, -56], "900 K": [-26, -28, -42, -72]}, "second": {"300 K": [19, 19, 15, -29], "600 K": [37, 36, 27, -39], "900 K": [51, 50, 41, -33]}, "third": {"300 K": [null, null, null, -33], "600 K": [null, null, null, -68], "900 K": [-61, -63, -78, -91]}}, "conductivity_over_relaxation_time_1e18_per_ohm_m_s": {"300 K": [17, 17, 18, 42], "600 K": [21, 21, 21, 41], "900 K": [25, 25, 25, 41]}, "conductivity_over_relaxation_time_by_axis_1e18_per_ohm_m_s": {"best conducting": {"300 K": [29, 29, 32, 88], "600 K": [35, 36, 38, 85], "900 K": [44, 44, 46, 83]}, "second": {"300 K": [19, 19, 18, 24], "600 K": [21, 21, 20, 24], "900 K": [25, 25, 24, 25]}, "third": {"300 K": [null, null, null, 15], "600 K": [null, null, null, 15], "900 K": [6.0, 6.1, 6.5, 15]}}, "undoped_seebeck_coefficient_microvolt_per_K": {"300 K": -11, "600 K": -8, "900 K": -3}, "undoped_seebeck_coefficient_with_scattering_by_density_of_states_microvolt_per_K": {"300 K": 9, "600 K": 33, "900 K": 47}, "undoped_seebeck_coefficient_by_axis_microvolt_per_K": {"best conducting": {"300 K": -28, "600 K": -30, "900 K": -26}, "second": {"300 K": 19, "600 K": 37, "900 K": 51}, "third": {"300 K": null, "600 K": null, "900 K": -61}}, "undoped_conductivity_over_relaxation_time_1e18_per_ohm_m_s": {"300 K": 17, "600 K": 21, "900 K": 25}, "undoped_conductivity_over_relaxation_time_by_axis_1e18_per_ohm_m_s": {"best conducting": {"300 K": 28, "600 K": 35, "900 K": 44}, "second": {"300 K": 19, "600 K": 21, "900 K": 25}, "third": {"300 K": null, "600 K": null, "900 K": 6.0}}, "undoped_carriers_of_each_sign_per_cm3": {"300 K": 1.2e+20, "600 K": 1.7e+20, "900 K": 2.3e+20}, "fermi_level_above_the_conduction_band_bottom_eV": {"300 K": [0.11, 0.12, 0.14, 0.33], "600 K": [0.11, 0.11, 0.13, 0.31], "900 K": [0.1, 0.1, 0.12, 0.3]}, "conductivity_mass_in_electron_masses": {"300 K": [0.41, 0.41, 0.42, 0.67], "600 K": [0.48, 0.48, 0.49, 0.7], "900 K": [0.56, 0.56, 0.58, 0.75]}, "seebeck_mass_in_electron_masses": {"300 K": [0.94, 0.94, 0.94, 1.0], "600 K": [0.96, 0.96, 0.97, 1.0], "900 K": [0.99, 0.99, 1.0, 1.0]}, "highest_power_factor_over_relaxation_time_1e10_W_per_m_K2_s": {"300 K": 3.8, "600 K": 12, "900 K": 18}, "doping_at_that_power_factor_per_cm3": {"300 K": 7e+20, "600 K": 1e+21, "900 K": 1e+21}, "seebeck_coefficient_at_that_power_factor_microvolt_per_K": {"300 K": -33, "600 K": -54, "900 K": -66}, "overlap_of_these_bands_eV": 0.27}, "ground_state": {"method": "r²SCAN", "program": "dft", "energy_above_hull_meV_per_atom": null, "magnetic_order": "none"}, "notes_on_the_results": {"notes": ["The undoped crystal's own electrons and holes change the coefficient by 10 μV/K or more up to 10²⁰ per cm³ at 300 K, up to 10²⁰ at 600 K and up to 10²¹ at 900 K, and the second set's often at heavier doping and lower temperature too. Those values hang on the overlap, and on giving electrons and holes the same relaxation time. r²SCAN can close a real gap. HSE06 gives these bands no gap.", "The bands have an overlap of 0.27 eV, against an overlap of 0.13 eV without spin–orbit coupling. A narrow gap or an overlap can change much with the method, and these results with it.", "Within 0.3 eV of their bottom, the conduction bands have minima at the zone-boundary point k = (0, 0, 0.5) (one valley). Here k is in the reciprocal axes of the conventional cell. Valleys with a barrier of under 15 meV between them count as one. Where two bands cross, the interpolation can make the crossing look like a valley.", "The sums count the calculated bands' states within 1.2 eV of the band edges, with BoltzTraP2's limit on the Fermi function's argument (fd._FD_XMAX) set to 60. For the second set, our script finds the mean squared velocity at each energy in bins of 0.005 meV, on up to eight randomly shifted k-meshes.", "BoltzTraP2 interpolated the bands from 4,085 k-points that symmetry leaves distinct, and misses further points near the edges by about 1 meV. The crystal's lattice planes lie up to 9.6 Å apart, so each k-point near a band edge was put on a line of 16 across the zone, at right angles to those planes. As a check, the sums were repeated with lines of half as many, and with a Fourier series that is smoother from one line to the next, and on a coarser mesh of the interpolated bands, each time with other random shifts. That changes the given tables of Seebeck coefficients and conductivities by 5% or less, with a coefficient's size taken as at least 86 μV/K and at most 500. Any that it changes by over 5%, or doesn't give, is null, as is an axis's coefficient wherever its conductivity is. So is any mass or power factor that rests on one, or itself changes by over 10%, or whose best doping isn't settled.", "If the real crystal has a gap, even HSE06 may leave it too narrow or closed, since the structure was relaxed without one, which can move the bonds that set it.", "The undoped values hang on the overlap, and the coefficient above all on the assumption that electrons and holes have the same relaxation time. At 300, 600 and 900 K the two sets disagree even in its sign, so the bands alone don't settle it.", "The highest power factor is sought among the dopings of 10¹⁷ to 10²¹ per cm³ that give the coefficient the carriers' own sign, and leave the Fermi level within 0.5 eV of the overlap. At 600 and 900 K it is still rising at one of those limits. At 300, 600 and 900 K its coefficient is under 100 μV/K in size, so the carriers' own conduction of heat would leave a poor thermoelectric.", "The remaining notes are on the crystal's structure and ground state.", "The ground state's bands, in r²SCAN, touch or overlap only slightly, and that functional can close a real gap.", "Spin–orbit coupling takes the ground state's density of states at the Fermi level from 0.03 to 0.08 per eV per atom."]}, "run_times": {"this_property": ["r²SCAN+SOC single point with band energies, 4 runs (12 atoms, 180 k-points): from 25 s (bands at 56 k-points) to 88 s (bands at 263 k-points) on 16 vCPUs (Intel Xeon), summing to 3.8 min.", "r²SCAN+SOC single point with band energies, 14 runs (12 atoms, 180 k-points): from 56 s (bands at 237 k-points) to 3.1 min (bands at 238 k-points) on 16 vCPUs (Intel Xeon), summing to 25 min.", "BoltzTraP2, band interpolation and Boltzmann transport, 3 runs (12 atoms, 8 bands, 4,085 irreducible k-points): 3.1 to 4.7 min each on 16 vCPUs (AMD EPYC), summing to 12 min.", "BoltzTraP2, band interpolation and Boltzmann transport (12 atoms, 8 bands, 2,761 irreducible k-points): 3.6 min on 4 vCPUs (AMD EPYC).", "BoltzTraP2, band interpolation and search for valleys (12 atoms, 8 bands, 760 irreducible k-points): 20 s on 4 vCPUs (Intel Xeon).", "Together these used 11 vCPU-hours."]}}